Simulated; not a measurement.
{"formula": "BeGeN2", "space_group": "I-42d", "property": "point defect", "of": {"defect": "N on Ge's site"}, "method": {"name": "HSE06 supercell at one k-point, with the atoms held where r²SCAN left them after a search in PBEsol, and corrected for its size", "program": "VASP 6.6.1, with our DFT code for the band gap and the permittivities, and pydefect 0.10.1 for the correction"}, "notes": ["Charges from +1 to −3 were calculated, in a supercell of 96 atoms whose images lie 9.8 Å apart. There, at one mean-value k-point, away from Γ, VASP relaxed 17 defect structures with PBEsol, and then, with r²SCAN, the best at each charge that the defect held. A relaxation stops, often at its first step in the second functional, once it is predicted to gain under 4 meV more in the first or 8 meV in the second, and that gain is counted. One that runs out of steps may have up to 50 meV left. The size correction (after Kumagai and Oba) uses a static permittivity of 8.9 to 9.5 by axis.", "Only the nearest neighbours are listed, so longer bonds may be left out.", "The remaining notes are on the crystal's structure and ground state.", "The gap in r²SCAN is typically 20 to 30% too narrow, by our tests."], "caution": "Some of these results are doubtful; see the notes after them.", "values": {"host_band_gap_eV": 4.46, "stable_charges": [1, 0, -1, -2], "transition_levels": [{"charges": "+1/0", "above_valence_band_eV": 2.2, "below_conduction_band_eV": 2.26}, {"charges": "0/-1", "above_valence_band_eV": 3.16, "below_conduction_band_eV": 1.3}, {"charges": "-1/-2", "above_valence_band_eV": 3.58, "below_conduction_band_eV": 0.88}]}, "structure": {"cell": {"a": 4.177, "c": 8.429}, "sites": [["Be", "4a", 0, 0, 0], ["Ge", "4b", 0, 0, 0.5], ["N", "8d", 0.2321, 0.25, 0.125]], "relaxed_in": "r²SCAN", "starting_structure": "a calculated one from the Alexandria database"}, "ground_state": {"method": "r²SCAN", "program": "our DFT code", "energy_above_hull_meV_per_atom": 0, "magnetic_order": "none"}, "notes_on_the_results": {"notes": ["VASP then ran HSE06 on five of the defect's structures and on the perfect cell, with the atoms held. Those are the states that were stable in r²SCAN or might become so, and the hybrid hasn't tested any other charge. The valence-band top is the perfect cell's highest level, moved by r²SCAN's step from its k-point to the true top, and the gap of 4.5 eV is HSE06's by our DFT code.", "As the Fermi level rises through the gap, the defect's charge goes from +1 to 0, then −1, then −2. (+1/0) lies 2.20 eV above the valence-band top and 2.26 eV below the conduction-band bottom. (0/−1) lies 3.16 eV above the valence-band top and 1.30 eV below the conduction-band bottom. (−1/−2) lies 3.58 eV above the valence-band top and 0.88 eV below the conduction-band bottom.", "Counting from the valence-band top, the study from r²SCAN's energies, in the same gap, has (+1/0) at 2.10 eV; (0/−1) at 3.24 eV; (−1/−2) at 3.43 eV.", "At a charge of +1, it has 4 N at 1.54 Å, where Ge had 4 N at 1.86 Å. At a charge of 0, with one unpaired electron and 84% of the atoms' spin on two N, it has 3 N at 1.48 to 1.51 Å, where Ge had 4 N at 1.86 Å (of which 1 N is now 2.30 Å away), and lies 0.3 Å off the site. At a charge of −1, it has 3 N at 1.50 to 1.54 Å, where Ge had 4 N at 1.86 Å (of which 1 N is now 2.82 Å away), and lies 0.8 Å off the site. At a charge of −2, with one unpaired electron and 60% of the atoms' spin on one N, it has 2 N at 1.46 Å, where Ge had 4 N at 1.86 Å (of which 2 N are now 2.37 to 2.88 Å away), and lies 0.9 Å off the site.", "HSE06 often makes so wide a gap too narrow, by a few tenths of an eV or, in the widest, by over 2 eV, so levels may lie further from one edge or both than is given, and one just inside the true gap may be missed.", "Another form of this crystal is 3 meV per atom lower, so this one may be unstable to a distortion that this supercell can't hold."], "on_the_method": {"known_error": "This sort of defect wasn't checked systematically, but donors' levels deeper than 0.1 eV were 0.3 eV from measured ones on average, and anion vacancies' 0.5 eV."}}, "run_times": {"this_property": ["Our DFT code, r²SCAN single point (8 atoms, 128 k-points): 6 s on 4 vCPUs (AMD EPYC).", "Our DFT code, HSE06 single point with band energies (8 atoms, 75 k-points, bands at 1 k-point): 10 s on 16 vCPUs (AMD EPYC).", "Our DFT code, r²SCAN single point with band energies (8 atoms, 245 k-points, bands at 4 k-points): 4 s on 4 vCPUs (AMD EPYC).", "Our DFT code, r²SCAN DFPT Γ-point phonons, permittivity and Born charges with their ground state (8 atoms, 128 k-points, further k-points of its own for the field's response): 21 s on 4 vCPUs (AMD EPYC).", "pydefect, finite-size charge corrections, 22 runs: 2 to 3 s each on 4 vCPUs (AMD EPYC), summing to 45 s.", "Its runs, timed or not, include those on the perfect crystal, and the semilocal search for the defect's structures."]}}